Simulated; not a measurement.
{"material": "amorphous Hf₀.₇Ga₀.₃O₁.₈₅ on monolayer MoS₂", "family": "amorphous insulators on monolayer channels", "design": {"channel": "MoS2", "host": "Hf", "guest": "Ga", "share": 0.3, "nitrogen": 0}, "what": "one periodic stack of amorphous Hf₀.₇Ga₀.₃O₁.₈₅ and monolayer MoS₂, with two interfaces", "formula": "Ga12Hf28Mo12H8O78S24", "method": "A stack is periodic, with one perfect trigonal prismatic sheet of 12 formula units between the two faces of a film of the insulator. The film was melted and quenched alone by the learned potential PET-MAD, with every mass set to 25 u, and four hydrogens on each face, which extra anions balance (two H₂O in an oxide). Restraints kept it within 21 Å, the anions apart, and each hydrogen on an anion near its face. That potential, with D3's dispersion, laid the sheet on the film and set the stack's height. Then r²SCAN+rVV10 relaxed its atoms for up to about eight steps at Γ, and r²SCAN at one other k-point lined up the sheet and the film's middle by the potentials at their atoms. The insulator's edges are medians over 6 cells of the glass alone, which PET-MAD quenched and r²SCAN relaxed. They are from PBE0 with 1/ε∞ of exact exchange, in one snapshot of PET-MAD's zero-point and 300 K vibrations. The sheet is cut from the 2H crystal, as r²SCAN+rVV10 relaxes that. Its edges are the free sheet's in HSE06, each moved as spin–orbit coupling moves r²SCAN's. The code is our DFT code, but for the crystal, the spin–orbit shifts and the glass's ε∞, which are VASP's.", "check_against_measurements": {"summary": "This method failed its check, against 20 barriers for holes by photoemission on MoS₂ and WS₂ of one or more layers. A change of insulator was 1.31 eV off (root mean square), where 0.5 was allowed and predicting no change gives 1.28. The values were 1.0 eV off, and the worst, one each of TiO₂ and ZnO, 2.5 eV. Three changes of channel on silica were 0.95 eV off, against 0.57. Six conduction edges by internal photoemission were from 0.4 eV too low to 1.4 eV too high. These figures are from before hydrogen was tethered to the anions in the melt. The channel's gap, which the barrier for electrons subtracts, is unchecked, as are the density, the permittivity and the bonds.", "properties": {}}, "caveats": ["The barriers rest on the dipoles of the film's faces, which the potential and the assumed amount of hydrogen set, and the standard errors leave that out. The potential feels no long-range field, and nothing keeps a film unpolarised. So a stack's barriers are for the film's middle, between faces whose own can differ by 2 eV. An insulator that is grown on a sheet may meet it quite differently, and its screening of the sheet's gap isn't included.", "A stack has a gap if r²SCAN gives it over 0.3 eV at its one k-point. The others are averaged in, and the mean is unsound if they are the majority.", "By our own rule, a cell is partly crystallised if its cations' strongest Bragg peak is over half a perfect crystal's. Glassy ones have 0.15 to 0.4 of it, and some lie between.", "The hybrid's gaps of these glasses can miss those of real films by about 2 eV either way. Silica's is 9.9 eV against a measured 8.9 (Afanas'ev and Stesmans, 2000).", "The quick quench leaves defects in some films, such as molecules of water, or silicon with under four anions."], "against_photoemission": "This very pair wasn't compared. In the check's HfO₂ on multilayer MoS₂, the barrier for holes is 0.19 eV above the median of 2 series of measurements (whose values span 0.2 eV). This design may miss by another amount.", "this_stack": {"electron_barrier_ev": 1.938, "hole_barrier_ev": 1.942, "r2scan_gap_at_one_k_point_ev": 2.137}, "mean_of_all_stacks": {"electron_barrier_ev": 1.877, "hole_barrier_ev": 2.002, "percent_with_a_gap": 100.0}, "partly_crystallised": false, "strongest_bragg_peak_of_the_cations": 0.431, "closest_pair_across_without_hydrogen": {"atoms": "S–O", "angstrom": 3.13}, "hydrogens_on_no_anion": 0, "oxygens_with_two_or_more_hydrogens": 0, "quench_ps": 14.7, "structure_from_learned_potential": {"lattice_angstrom": [[11.0, 0.0, 0.0], [-5.5, 9.526, 0.0], [0.0, 0.0, 24.626]], "sites_fractional": [["Mo", 0.15, 0.6539, 0.0637], ["S", 0.8159, 0.3206, 0.0012], ["S", 0.8161, 0.3203, 0.1269], ["Mo", 0.3151, 0.9853, 0.0631], ["S", 0.9836, 0.6541, 0.0007], ["S", 0.9832, 0.654, 0.1269], ["Mo", 0.1498, 0.1531, 0.0636], ["S", 0.8175, 0.8209, 0.0007], ["S", 0.8166, 0.82, 0.1269], ["Mo", 0.3163, 0.4863, 0.0634], ["S", 0.9829, 0.1532, 0.0007], ["S", 0.9834, 0.1533, 0.1269], ["Mo", 0.483, 0.8204, 0.0636], ["S", 0.1494, 0.487, 0.0007], ["S", 0.1502, 0.4873, 0.1268], ["Mo", 0.4821, 0.3199, 0.0623], ["S", 0.1491, 0.9865, 0.0003], ["S", 0.15, 0.987, 0.1268], ["Mo", 0.6501, 0.6533, 0.0634], ["S", 0.3149, 0.3194, 0.9999], ["S", 0.317, 0.3202, 0.1263], ["Mo", 0.8166, 0.9865, 0.0639], ["S", 0.4833, 0.6539, 0.0006], ["S", 0.4834, 0.6537, 0.1266], ["Mo", 0.6496, 0.1525, 0.0634], ["S", 0.3163, 0.8195, 0.0004], ["S", 0.3167, 0.8205, 0.1266], ["Mo", 0.8161, 0.4872, 0.0637], ["S", 0.4829, 0.1523, 0.9999], ["S", 0.4816, 0.1532, 0.125], ["Mo", 0.9836, 0.8205, 0.0638], ["S", 0.6505, 0.4873, 0.9999], ["S", 0.6473, 0.4849, 0.1257], ["Mo", 0.9832, 0.3198, 0.0639], ["S", 0.6504, 0.9863, 0.0006], ["S", 0.6498, 0.9867, 0.1268], ["O", 0.1527, 0.5819, 0.4263], ["Ga", 0.6842, 0.4351, 0.7596], ["O", 0.0795, 0.5879, 0.6816], ["O", 0.8939, 0.5443, 0.4184], ["Ga", 0.1159, 0.151, 0.495], ["Hf", 0.7197, 0.6747, 0.5418], ["Hf", 0.9112, 0.5816, 0.6459], ["Ga", 0.2916, 0.9499, 0.7306], ["O", 0.6261, 0.1803, 0.4639], ["O", 0.4343, 0.6412, 0.4685], ["O", 0.2465, 0.9914, 0.5541], ["O", 0.4559, 0.3211, 0.3262], ["O", 0.7909, 0.3668, 0.6238], ["Hf", 0.073, 0.1665, 0.6418], ["O", 0.7831, 0.4235, 0.509], ["Hf", 0.9636, 0.1192, 0.3792], ["O", 0.0663, 0.3511, 0.6365], ["O", 0.3277, 0.8556, 0.6714], ["Hf", 0.4963, 0.1557, 0.3099], ["Hf", 0.1599, 0.4717, 0.7119], ["O", 0.2961, 0.1622, 0.4697], ["O", 0.6153, 0.9274, 0.5138], ["O", 0.3365, 0.1009, 0.6795], ["O", 0.1489, 0.1359, 0.3451], ["Hf", 0.5458, 0.6349, 0.4026], ["Hf", 0.7909, 0.7098, 0.2983], ["O", 0.1272, 0.8982, 0.7614], ["O", 0.8108, 0.684, 0.6173], ["O", 0.4263, 0.9412, 0.7669], ["O", 0.7166, 0.7229, 0.4595], ["O", 0.5994, 0.2362, 0.2434], ["O", 0.63, 0.8709, 0.6745], ["O", 0.8611, 0.1008, 0.8101], ["Hf", 0.8052, 0.0215, 0.7283], ["Hf", 0.2196, 0.6892, 0.6123], ["O", 0.0822, 0.7678, 0.6173], ["O", 0.6255, 0.9039, 0.7782], ["Hf", 0.2292, 0.4658, 0.4642], ["O", 0.1963, 0.7599, 0.5086], ["Hf", 0.4057, 0.7869, 0.5046], ["Hf", 0.0272, 0.8906, 0.5718], ["Ga", 0.8481, 0.2907, 0.3376], ["O", 0.506, 0.7573, 0.3577], ["O", 0.8536, 0.0761, 0.6432], ["O", 0.3039, 0.6236, 0.7642], ["O", 0.584, 0.7113, 0.5952], ["Ga", 0.693, 0.2264, 0.6765], ["O", 0.884, 0.2523, 0.4095], ["O", 0.0698, 0.1124, 0.5649], ["Hf", 0.676, 0.6906, 0.678], ["O", 0.762, 0.3912, 0.8127], ["O", 0.5237, 0.4925, 0.6582], ["O", 0.3561, 0.4622, 0.3941], ["O", 0.4058, 0.8626, 0.5795], ["O", 0.0518, 0.9701, 0.6476], ["O", 0.1417, 0.2622, 0.4304], ["O", 0.0432, 0.4025, 0.5036], ["O", 0.3396, 0.0734, 0.3785], ["O", 0.9307, 0.3023, 0.8879], ["O", 0.0388, 0.4131, 0.774], ["O", 0.7332, 0.9765, 0.3976], ["O", 0.2902, 0.0325, 0.2748], ["O", 0.2754, 0.3729, 0.7361], ["Ga", 0.6902, 0.2721, 0.5566], ["O", 0.9902, 0.7479, 0.3107], ["O", 0.9831, 0.4602, 0.3165], ["O", 0.3991, 0.895, 0.4385], ["O", 0.0589, 0.9478, 0.4857], ["O", 0.5397, 0.9972, 0.3218], ["O", 0.5879, 0.2925, 0.7071], ["O", 0.8296, 0.8443, 0.7258], ["O", 0.7866, 0.5784, 0.7104], ["O", 0.4145, 0.5422, 0.8686], ["Hf", 0.0598, 0.6262, 0.3616], ["O", 0.2897, 0.3622, 0.5223], ["O", 0.7773, 0.1925, 0.7323], ["Hf", 0.6988, 0.3693, 0.4307], ["Hf", 0.0023, 0.5783, 0.4927], ["Hf", 0.2489, 0.9494, 0.4659], ["O", 0.5265, 0.3818, 0.4426], ["Hf", 0.3912, 0.0302, 0.611], ["Ga", 0.8911, 0.8731, 0.4472], ["Hf", 0.3914, 0.503, 0.5946], ["O", 0.6802, 0.2873, 0.3532], ["O", 0.8053, 0.1859, 0.5481], ["Hf", 0.6903, 0.9488, 0.5949], ["Ga", 0.9714, 0.35, 0.5742], ["O", 0.9372, 0.914, 0.374], ["Hf", 0.3208, 0.2611, 0.3923], ["O", 0.7372, 0.8493, 0.2829], ["O", 0.2897, 0.596, 0.5514], ["O", 0.0248, 0.1137, 0.7237], ["O", 0.6013, 0.0893, 0.6239], ["O", 0.8572, 0.1361, 0.3125], ["Hf", 0.4101, 0.3134, 0.6984], ["Hf", 0.7475, 0.094, 0.464], ["O", 0.5013, 0.2169, 0.5611], ["Ga", 0.4051, 0.8485, 0.3653], ["Hf", 0.4518, 0.7987, 0.7263], ["Ga", 0.439, 0.3136, 0.5134], ["Ga", 0.6822, 0.949, 0.3239], ["Ga", 0.0205, 0.9378, 0.7212], ["O", 0.506, 0.4079, 0.7742], ["O", 0.328, 0.6068, 0.6556], ["Hf", 0.8712, 0.2965, 0.8125], ["O", 0.0152, 0.5397, 0.5775], ["O", 0.5448, 0.4867, 0.5486], ["O", 0.9159, 0.702, 0.5223], ["O", 0.7276, 0.5788, 0.2386], ["O", 0.2401, 0.787, 0.3312], ["Hf", 0.141, 0.9388, 0.3406], ["Hf", 0.4108, 0.5213, 0.7912], ["O", 0.8253, 0.8869, 0.5594], ["O", 0.9217, 0.0602, 0.4641], ["O", 0.2867, 0.305, 0.6323], ["O", 0.6626, 0.5872, 0.3543], ["O", 0.5497, 0.6637, 0.7424], ["O", 0.1129, 0.8267, 0.4102], ["H", 0.5329, 0.4188, 0.3254], ["H", 0.2737, 0.0032, 0.2374], ["H", 0.7097, 0.4839, 0.2363], ["H", 0.586, 0.2157, 0.2051], ["H", 0.9553, 0.3718, 0.9156], ["H", 0.6055, 0.9622, 0.8014], ["H", 0.4208, 0.5691, 0.9058], ["H", 0.9117, 0.0811, 0.8371]]}, "structure_after_r2scan": {"lattice_angstrom": [[11.0, 0.0, 0.0], [-5.5, 9.526, 0.0], [0.0, 0.0, 24.626]], "sites_fractional": [["Mo", 0.0959, 0.5893, 0.0691], ["S", 0.7623, 0.2557, 0.0053], ["S", 0.7638, 0.2561, 0.1315], ["Mo", 0.2619, 0.922, 0.0689], ["S", 0.9294, 0.5893, 0.0054], ["S", 0.9287, 0.5888, 0.1324], ["Mo", 0.0958, 0.0894, 0.0688], ["S", 0.7628, 0.7561, 0.0053], ["S", 0.7626, 0.7572, 0.1322], ["Mo", 0.2627, 0.4227, 0.069], ["S", 0.9296, 0.0896, 0.005], ["S", 0.9292, 0.0894, 0.1322], ["Mo", 0.4293, 0.7565, 0.0691], ["S", 0.0969, 0.4235, 0.0056], ["S", 0.0959, 0.4223, 0.1324], ["Mo", 0.4289, 0.256, 0.0686], ["S", 0.0955, 0.9223, 0.0056], ["S", 0.0953, 0.9225, 0.1325], ["Mo", 0.5965, 0.5899, 0.0689], ["S", 0.2623, 0.2562, 0.0054], ["S", 0.2625, 0.2559, 0.1323], ["Mo", 0.7627, 0.9231, 0.0686], ["S", 0.4294, 0.5898, 0.0059], ["S", 0.4297, 0.5897, 0.1325], ["Mo", 0.5957, 0.089, 0.0687], ["S", 0.2624, 0.7558, 0.0056], ["S", 0.2624, 0.7558, 0.1326], ["Mo", 0.7624, 0.4227, 0.0686], ["S", 0.4286, 0.0888, 0.0054], ["S", 0.4283, 0.0889, 0.132], ["Mo", 0.9287, 0.7557, 0.069], ["S", 0.5958, 0.4229, 0.0052], ["S", 0.5951, 0.4224, 0.1317], ["Mo", 0.9299, 0.2561, 0.0685], ["S", 0.5956, 0.9226, 0.0053], ["S", 0.5964, 0.9232, 0.1324], ["O", 0.1665, 0.5991, 0.4241], ["Ga", 0.7009, 0.455, 0.7562], ["O", 0.0945, 0.6066, 0.6811], ["O", 0.9077, 0.5634, 0.4169], ["Ga", 0.1283, 0.1677, 0.493], ["Hf", 0.7344, 0.695, 0.5406], ["Hf", 0.9288, 0.6022, 0.6438], ["Ga", 0.3118, 0.9714, 0.7293], ["O", 0.6436, 0.2012, 0.4665], ["O", 0.4478, 0.6596, 0.4668], ["O", 0.2628, 0.0109, 0.5519], ["O", 0.4685, 0.3369, 0.3254], ["O", 0.8161, 0.384, 0.6202], ["Hf", 0.0886, 0.1873, 0.6395], ["O", 0.8, 0.4434, 0.5082], ["Hf", 0.975, 0.133, 0.3774], ["O", 0.0861, 0.3746, 0.6351], ["O", 0.3455, 0.8757, 0.6704], ["Hf", 0.5079, 0.1708, 0.3101], ["Hf", 0.1768, 0.4928, 0.7119], ["O", 0.3113, 0.1827, 0.4685], ["O", 0.6296, 0.944, 0.5126], ["O", 0.3532, 0.1209, 0.6778], ["O", 0.1612, 0.1509, 0.3446], ["Hf", 0.5593, 0.6519, 0.4017], ["Hf", 0.803, 0.7243, 0.2963], ["O", 0.1485, 0.9239, 0.7602], ["O", 0.8264, 0.7015, 0.6147], ["O", 0.4474, 0.9627, 0.7651], ["O", 0.7309, 0.7404, 0.4581], ["O", 0.6101, 0.251, 0.2436], ["O", 0.6479, 0.8929, 0.6728], ["O", 0.8798, 0.1191, 0.8083], ["Hf", 0.8235, 0.0422, 0.7264], ["Hf", 0.2368, 0.7087, 0.6117], ["O", 0.0993, 0.7887, 0.617], ["O", 0.6446, 0.9218, 0.7766], ["Hf", 0.2413, 0.483, 0.4634], ["O", 0.2121, 0.78, 0.5055], ["Hf", 0.4204, 0.8053, 0.5034], ["Hf", 0.0445, 0.9101, 0.5703], ["Ga", 0.8585, 0.3044, 0.3368], ["O", 0.5179, 0.7716, 0.3556], ["O", 0.8708, 0.1, 0.6414], ["O", 0.3224, 0.6436, 0.7635], ["O", 0.6, 0.7321, 0.5936], ["Ga", 0.7117, 0.2458, 0.6729], ["O", 0.8968, 0.2674, 0.4083], ["O", 0.0867, 0.1317, 0.5631], ["Hf", 0.6939, 0.7111, 0.6762], ["O", 0.7804, 0.4122, 0.8088], ["O", 0.5398, 0.5137, 0.6563], ["O", 0.3708, 0.4787, 0.3933], ["O", 0.4176, 0.8827, 0.5774], ["O", 0.0676, 0.9905, 0.6455], ["O", 0.1534, 0.2794, 0.4292], ["O", 0.0578, 0.4239, 0.5036], ["O", 0.3521, 0.0895, 0.3778], ["O", 0.933, 0.3237, 0.8882], ["O", 0.057, 0.4283, 0.7747], ["O", 0.7436, 0.9911, 0.3959], ["O", 0.303, 0.0492, 0.2739], ["O", 0.2935, 0.3944, 0.7343], ["Ga", 0.7021, 0.2828, 0.552], ["O", 0.0021, 0.7626, 0.3095], ["O", 0.9926, 0.4745, 0.3157], ["O", 0.4169, 0.9147, 0.4367], ["O", 0.0757, 0.9671, 0.4834], ["O", 0.5516, 0.0124, 0.3203], ["O", 0.6082, 0.3159, 0.7019], ["O", 0.8486, 0.8661, 0.7227], ["O", 0.8044, 0.6002, 0.7083], ["O", 0.4347, 0.5549, 0.8671], ["Hf", 0.0714, 0.6417, 0.36], ["O", 0.305, 0.3836, 0.521], ["O", 0.7922, 0.2113, 0.7302], ["Hf", 0.7146, 0.3889, 0.4305], ["Hf", 0.0185, 0.5994, 0.4915], ["Hf", 0.2648, 0.9683, 0.4637], ["O", 0.5428, 0.4011, 0.4416], ["Hf", 0.4065, 0.0505, 0.6091], ["Ga", 0.9081, 0.8861, 0.4452], ["Hf", 0.4063, 0.5231, 0.5938], ["O", 0.6909, 0.3005, 0.3541], ["O", 0.8229, 0.2016, 0.5456], ["Hf", 0.7086, 0.9695, 0.593], ["Ga", 0.9823, 0.3714, 0.5748], ["O", 0.9471, 0.9273, 0.3715], ["Hf", 0.3328, 0.2784, 0.3912], ["O", 0.7483, 0.8628, 0.2806], ["O", 0.3061, 0.6172, 0.5504], ["O", 0.0437, 0.1361, 0.7216], ["O", 0.6178, 0.1097, 0.6201], ["O", 0.8681, 0.1502, 0.3114], ["Hf", 0.4275, 0.3341, 0.6959], ["Hf", 0.7615, 0.1086, 0.4627], ["O", 0.5158, 0.238, 0.5603], ["Ga", 0.4175, 0.8631, 0.3639], ["Hf", 0.4701, 0.8181, 0.7246], ["Ga", 0.453, 0.3342, 0.5126], ["Ga", 0.6924, 0.9611, 0.3223], ["Ga", 0.0401, 0.9596, 0.7193], ["O", 0.5233, 0.4264, 0.7713], ["O", 0.3457, 0.6282, 0.6551], ["Hf", 0.8849, 0.3135, 0.8109], ["O", 0.0344, 0.5646, 0.576], ["O", 0.5601, 0.5073, 0.5473], ["O", 0.9318, 0.723, 0.5199], ["O", 0.7393, 0.5883, 0.238], ["O", 0.2525, 0.804, 0.3302], ["Hf", 0.1533, 0.9535, 0.3388], ["Hf", 0.429, 0.54, 0.7893], ["O", 0.8424, 0.9073, 0.5582], ["O", 0.9341, 0.074, 0.4618], ["O", 0.3029, 0.3248, 0.6304], ["O", 0.6767, 0.6057, 0.3528], ["O", 0.5672, 0.683, 0.7403], ["O", 0.1253, 0.8438, 0.4089], ["H", 0.5449, 0.4345, 0.3235], ["H", 0.2923, 0.0216, 0.2362], ["H", 0.7118, 0.4903, 0.2354], ["H", 0.6187, 0.2291, 0.2065], ["H", 0.9599, 0.3994, 0.9133], ["H", 0.626, 0.9777, 0.8018], ["H", 0.4317, 0.5677, 0.9053], ["H", 0.948, 0.1122, 0.8305]]}, "definitions": "The barrier for holes is the channel's valence edge less the insulator's, and that for electrons is the insulator's conduction edge less the channel's. By our own rule, the glass's valence edge passes over one filled level for every 20 anions, which in oxides usually puts it 0.2 to 0.7 eV under the highest, and with nitrogen can put it further. Its conduction edge passes over up to as many empty levels that are spread over fewer than ten atoms.", "run_times": ["r²SCAN and HSE06 on the channel in our DFT code, 2 runs (3 to 12 atoms): 8 to 30 s each on 16 vCPUs (AMD EPYC, Intel Xeon).", "melt, quench and vibrations of the glass with PET-MAD, 6 runs (114 atoms): 1,248 to 3,515 s each on 4 vCPUs (AMD EPYC, Intel Xeon).", "r²SCAN relaxation of the glass in our DFT code, 6 runs (114 atoms): 141 to 385 s each on 16 vCPUs (AMD EPYC).", "levels of the glass in our DFT code, once with HSE06 and twice with dielectric-dependent PBE0, 6 runs (114 atoms): 635 to 1,113 s each on 16 vCPUs (AMD EPYC, Intel Xeon).", "melt and quench of the film with PET-MAD, 16 runs (126 atoms): 1,435 to 2,856 s each on 4 vCPUs (AMD EPYC, Intel Xeon).", "relaxation of the sheet on the film with PET-MAD and D3, 16 runs (162 atoms): 470 to 765 s each on 4 vCPUs (AMD EPYC).", "r²SCAN+rVV10 relaxation of the stack in our DFT code, 16 runs (162 atoms): 79 to 251 s each on 16 vCPUs (AMD EPYC, Intel Xeon)."]}